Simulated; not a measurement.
{"material": "amorphous Sn₅₄Zn₃₁Zr₈In₇ oxide", "nominal_atomic_percent": {"In": 2.64, "O": 62.34, "Sn": 20.34, "Zn": 11.68, "Zr": 3.01}, "how_its_cells_were_made": "The learned potential PET-MAD-S 1.6 cooled 6 melts of about 100 atoms (starting temperature 3100 to 3500 K) at 69 to 78 K/ps, with its pressure corrected to DFT's, to 45% of their starting temperature, and then to 300 K in a few ps. VASP, in r²SCAN+rVV10 without spin, then relaxed each glass's atoms and volume at 0 K. Springs kept the hot anions from pairing. So fast a quench leaves more disorder than a real glass has, and the composition may really crystallise or unmix.", "cell": "Number 3 of 6. One cell's values scatter about the glass's.", "atoms_in_the_cell": {"In": 2, "O": 61, "Sn": 20, "Zn": 12, "Zr": 3}, "structure": {"method": "A learned potential's quench, last relaxed in r²SCAN+rVV10 by our DFT code.", "cubic_cell_side_angstrom": 10.791, "positions_angstrom": {"In": [[2.86, 4.39, 7.66], [9.84, 3.77, 6.16]], "O": [[8.93, 10.16, 1.34], [2.18, 7.02, 2.28], [0.47, 10.34, 4.2], [0.54, 7.91, 4.78], [9.38, 1.27, 9.79], [2.95, 3.51, 5.83], [9.87, 9.23, 9.73], [8.7, 8.93, 4.73], [2.73, 6.14, 4.83], [8.17, 3.81, 3.7], [1.06, 7.47, 10.44], [9.1, 6.34, 9.3], [7.86, 6.62, 3.4], [3.32, 0.22, 5.02], [10.73, 3.85, 9.95], [6.52, 9.62, 9.9], [9.42, 5.57, 1.15], [3.02, 5.52, 10.46], [10.56, 7.99, 2.23], [6.1, 7.37, 5.65], [4.86, 3.47, 0.62], [6.31, 3.88, 5.81], [8.74, 5.54, 6.0], [5.28, 5.37, 3.92], [3.66, 8.99, 0.37], [5.01, 7.2, 9.69], [10.52, 2.19, 7.48], [2.28, 3.02, 9.07], [0.86, 5.11, 6.5], [7.49, 7.82, 0.63], [10.78, 7.96, 7.24], [0.93, 4.49, 1.65], [5.2, 2.19, 3.7], [8.44, 3.21, 0.88], [3.87, 0.56, 2.19], [3.86, 0.92, 7.82], [8.77, 10.4, 6.95], [7.81, 8.02, 7.63], [7.8, 1.13, 2.82], [5.38, 9.45, 7.2], [4.84, 4.12, 8.7], [2.98, 8.49, 6.08], [10.68, 5.38, 3.75], [6.99, 5.21, 10.71], [1.38, 10.08, 1.64], [6.65, 1.44, 8.18], [8.46, 2.14, 5.93], [6.48, 10.71, 4.91], [6.02, 9.42, 2.42], [3.61, 8.68, 3.5], [3.02, 6.48, 7.78], [3.11, 4.07, 3.16], [0.26, 2.96, 4.55], [5.08, 6.65, 1.51], [2.65, 9.14, 8.66], [1.28, 0.34, 9.9], [8.27, 3.58, 8.34], [0.88, 10.51, 7.03], [4.53, 0.76, 10.37], [2.43, 2.16, 0.84], [10.44, 2.03, 2.07]], "Sn": [[3.93, 2.59, 2.12], [7.02, 5.64, 4.9], [2.8, 0.11, 0.46], [5.04, 5.29, 10.52], [2.88, 10.34, 6.83], [9.82, 3.96, 2.47], [1.53, 8.81, 3.19], [8.8, 4.51, 10.1], [2.97, 7.5, 9.78], [10.34, 9.56, 5.85], [7.14, 9.17, 6.13], [5.39, 10.78, 8.72], [3.93, 6.63, 3.2], [5.61, 8.53, 0.66], [0.55, 6.4, 1.25], [1.63, 4.45, 4.51], [8.62, 1.46, 7.85], [1.6, 7.06, 6.33], [0.49, 2.05, 9.3], [8.85, 1.29, 1.05]], "Zn": [[4.09, 2.49, 9.69], [0.39, 1.28, 3.64], [1.86, 3.96, 0.09], [7.87, 9.81, 2.95], [7.48, 6.16, 1.61], [4.58, 7.61, 6.88], [10.57, 9.37, 0.73], [9.27, 6.68, 7.41], [4.55, 3.75, 4.86], [0.69, 9.44, 8.77], [9.65, 7.11, 3.85], [6.41, 3.5, 7.73]], "Zr": [[4.73, 10.48, 3.78], [8.23, 8.23, 9.6], [7.18, 2.16, 4.37]]}}, "density": {"method": "The volume that VASP's r²SCAN+rVV10 gave after the learned potential's quench.", "known_error": "It was 4% from the measured density (root mean square) in 45 oxide glasses and dense films.", "g_per_cm3": 6.13}, "thermal_conductivity": {"method": "Calculated by the harmonic theory of Allen and Feldman, in r²SCAN+rVV10 without spin, by our plane-wave PAW DFT code. That relaxed the cell's atoms again at its volume, to 0.003 eV/Å, and found its force constants by perturbation theory, at 500 eV and Γ. They were interpolated to 4×4×4 wavevectors, with the long-ranged forces of the Born charges. A mode's diffusivity sums its couplings to the others by the heat flux, and we gave that sum's delta function a Gaussian's standard deviation of 1.1 meV, which is four spacings of the lower half of the modes. The modes have Bose–Einstein statistics, and the structure is frozen at every temperature. Anharmonicity, the long free paths of sound waves, any electrons' heat and a film's interfaces are left out.", "known_error": "It usually reads low, and it failed its check on films. For about 55 bulk oxide glasses at room temperature, it gave a median 0.8 of the measured value, and 0.65 to 1.1 for eight in ten. About a quarter of those were measured as diffusivities, which we multiplied by our own heat capacities. For 19 oxide and nitride films the median was 0.8 too, but that range was 0.5 to 1.6, and it predicted the changes between one laboratory's films no better than assuming none. In–Zn and In–Ga–Zn oxides read 0.45 to 0.75, and no oxide of Hf or Zr could be checked. Other temperatures are nearly unchecked, and the cold values can be much lower still, as Si₃N₄'s was at 100 K.", "at_300_k_w_per_m_k": 0.814, "along_x_y_and_z_at_300_k_w_per_m_k": [0.844, 0.785, 0.814], "by_temperature_w_per_m_k": {"100 K": 0.448, "150 K": 0.593, "200 K": 0.694, "250 K": 0.764, "300 K": 0.814, "400 K": 0.875, "500 K": 0.909, "600 K": 0.929}}, "dielectric_response": {"method": "Perturbation theory in r²SCAN+rVV10 by our DFT code, on a shifted 2×2×2 mesh, with the ions' part from the harmonic modes at Γ. One soft mode can dominate that part in a cell.", "known_error": "These weren't themselves checked against measurements. In 356 oxide cells both constants were a median 2% above those of a method in VASP, whose static constant erred by about 25% against measured oxides. That one was 1.6 to 1.8 times too high for five of nine films with much La or Zr, and only 0.4 to 0.6 of the four highest measured constants, those of Nb₂O₅, SrTa₂O₆, LaLuO₃ and a bismuth borate.", "electronic_dielectric_constant": 4.18, "static_dielectric_constant": 17.9, "mean_born_charges_e": {"In": 3.36, "O": -2.1, "Sn": 4.02, "Zn": 2.2, "Zr": 4.93}}, "run_times": ["r²SCAN+rVV10 relaxation, perturbation theory with a field and Allen–Feldman sums in our DFT code (98 atoms): 620 s on 16 vCPUs (AMD EPYC)."]}